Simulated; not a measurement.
{"formula": "BaCo(SeO3)2", "space_group": "Pnma", "property": "lattice thermal conductivity", "of": {"temperature_K": 300}, "method": {"name": "the phonons' Boltzmann equation with three-phonon, four-phonon and isotope scattering but none by spins, and wave-like tunnelling between branches, on forces from r²SCAN+U", "program": "The DFT code, phono3py 4.13 and FourPhonon 1.3, with our own scripts for the force constants", "known_error": "In our test of r²SCAN near 300 K on 7 crystals with such strongly damped phonons, it was typically a factor of 1.4 from the measured value, and mostly too low. None of those was a metal or a magnet, or held hydrogen."}, "notes": ["The crystal is taken as perfectly ordered, and any mixing of its elements on one kind of site, as in a solid solution, would usually lower the conductivity, and greatly if their masses differ widely.", "The conductivity is a mean over directions, for the perfect lattice as it is at 0 K, whether or not that survives to this temperature.", "The force constants were fitted to the forces in 36 randomly displaced supercells, with Born charges found by perturbation theory with PBEsol+U, on the crystal as relaxed in that, with a U of 3.32 eV on Co.", "The strongest bonds set the cubic forces' share, which says little of a loosely held atom.", "The carriers' medians are weighted by the heat that each mode carries, and that of the free path needn't be the product of the other two. These medians follow whichever modes still carry the heat, so more scattering can raise them.", "Branches are counted from the lowest at each wavevector.", "The phonons' mesh has 105 wavevectors, and a listed mode's share of the heat is that of all its equivalent wavevectors together. The modes nearest Γ also stand for the longer waves that the mesh misses, so their shares, and those of the lowest frequencies, depend on the mesh. The four-phonon rates are sampled at random, so the lifetime and share of a mode that is scattered mostly that way can be far off.", "Tunnelling between branches is in the conductivity, and is left out of the shares of the heat and of the medians.", "An element's sites are numbered in the order in which the structure lists them.", "The heat capacity and the diffusivity too are the vibrations' alone.", "Wavevectors q are in the reciprocal axes of the conventional cell.", "The remaining notes are on the crystal's structure and ground state.", "In our tests on oxides, the gap in r²SCAN with a U missed measured ones by 0.5 eV on average, and was about as often too wide as too narrow.", "r²SCAN+U can choose the wrong magnetic order, or give one to a crystal that really has none."], "caution": "Some of these results are doubtful; see the notes after them.", "structure": {"cell": {"a": 15.088, "b": 5.497, "c": 7.28}, "sites": [["Ba", "4c", 0.1178, 0.25, 0.0759], ["Co", "4c", 0.3754, 0.25, 0.2066], ["Se", "4c", 0.0149, 0.25, 0.6285], ["Se", "4c", 0.2314, 0.25, 0.5323], ["O", "4c", 0.3429, 0.25, 0.4862], ["O", "4c", 0.4065, 0.25, 0.9281], ["O", "8d", 0.0242, 0.0117, 0.7791], ["O", "8d", 0.2262, 0.0094, 0.6789]], "relaxed_in": "r²SCAN+U (U = 2.3 eV on Co)", "starting_structure": "a calculated one from the Materials Project"}, "values": {"conductivity_W_per_m_K": 1.7, "conductivity_by_axis_W_per_m_K": {"a": 1.4, "b": 2.3, "c": 1.4}, "isotopically_pure_conductivity_W_per_m_K": 1.7, "conductivity_in_100_nm_grains_W_per_m_K": 1.4, "conductivity_by_axis_within_one_100_nm_grain_W_per_m_K": {"a": 1.1, "b": 2.0, "c": 1.0}, "frequency_below_which_heat_is_carried_in_100_nm_grains_cm-1": {"50%": 48, "90%": 156}, "percent_of_heat_by_the_lowest_three_branches_in_100_nm_grains": 45, "lattice_thermal_diffusivity_mm2_per_s": 0.77, "isochoric_heat_capacity_MJ_per_m3_K": 2.16, "heat_carriers": {"median_free_path_nm": 20, "median_speed_km_per_s": 2.2, "median_lifetime_ps": 8.8, "percent_of_heat_capacity_that_carries_half_the_heat": 0.58}, "frequency_below_which_heat_is_carried_cm-1": {"50%": 44, "90%": 135}, "percent_of_heat_by_frequency_cm-1": {"0 to 25": 18, "25 to 50": 46, "50 to 75": 16, "75 to 100": 6, "100 to 125": 3, "125 to 150": 4, "150 to 175": 2, "175 to 200": 1, "200 to 225": 1, "225 to 250": 1, "over 250": 4}, "percent_of_heat_by_branch": {"1": 19, "2": 20, "3": 14, "4": 10, "5": 4, "6": 7, "7 to 120": 26}, "modes_that_carry_the_most_heat": [{"branch": 3, "at": "q = (0, 0, 1/5)", "equivalent_wavevectors": 2, "frequency_cm-1": 32, "speed_km_per_s": 3.4, "lifetime_ps": 32, "percent_of_heat": 7.7}, {"branch": 4, "at": "q = (0, 1/7, 0)", "equivalent_wavevectors": 2, "frequency_cm-1": 48, "speed_km_per_s": 5.0, "lifetime_ps": 8.9, "percent_of_heat": 4.3}, {"branch": 2, "at": "q = (1/3, 0, 0)", "equivalent_wavevectors": 2, "frequency_cm-1": 18, "speed_km_per_s": 2.4, "lifetime_ps": 44, "percent_of_heat": 4.2}, {"branch": 6, "at": "q = (1/3, 0, 1/5)", "equivalent_wavevectors": 4, "frequency_cm-1": 47, "speed_km_per_s": 3.4, "lifetime_ps": 9.7, "percent_of_heat": 3.9}, {"branch": 1, "at": "q = (0, 1/7, 0)", "equivalent_wavevectors": 2, "frequency_cm-1": 20, "speed_km_per_s": 2.4, "lifetime_ps": 32, "percent_of_heat": 3.6}, {"branch": 2, "at": "q = (1/3, 1/7, 0)", "equivalent_wavevectors": 4, "frequency_cm-1": 27, "speed_km_per_s": 2.3, "lifetime_ps": 16, "percent_of_heat": 2.9}, {"branch": 1, "at": "q = (1/3, 1/7, 0)", "equivalent_wavevectors": 4, "frequency_cm-1": 26, "speed_km_per_s": 2.3, "lifetime_ps": 17, "percent_of_heat": 2.8}, {"branch": 1, "at": "q = (1/3, 1/7, 1/5)", "equivalent_wavevectors": 8, "frequency_cm-1": 29, "speed_km_per_s": 2.0, "lifetime_ps": 11, "percent_of_heat": 2.7}], "heat_capacity_weighted_anharmonic_linewidth_percent_of_frequency": 4.2, "cubic_forces_at_classical_thermal_displacements_percent_of_harmonic": 17, "four_phonon_percent_of_heat_carrying_phonons_scattering": 16, "tunnelling_percent_of_conductivity": 23}, "ground_state": {"method": "r²SCAN+U", "program": "dft", "energy_above_hull_meV_per_atom": 0, "magnetic_order": "antiferromagnetic"}, "notes_on_the_results": {"notes": ["Those differ slightly, which adds to the error of any difference between the runs, and can by itself fail a check.", "The forces are those of the antiferromagnetic state that was calculated, at 0 K. Its spins or orbitals then have less symmetry than the crystal, so the fit averages the force constants over their domains, and misses the harmonic forces by 0.4%. Heat that the spins carry is left out, and so is their scattering of phonons. That scattering would lower the lattice's part, above all where the spins are disordered. In our test at 300 K, MnF₂, MnO and MnTe, and NiO and Fe₂O₃ with a U, came out at 0.7 to 1.4 times their measured conductivities, but Cr₂O₃ at 3.4 times.", "The conductivity would be 18% higher without four-phonon scattering, and 1% lower in the relaxation-time approximation.", "Our own correction for the longest sound waves, which phono3py's mesh samples poorly, gives 16% of the conductivity.", "The grains' walls are taken to scatter every phonon. The conductivity in grains includes 0.39 W/(m K) of tunnelling, which was calculated again with the walls' scattering added to the modes' widths. The values by axis within one grain include tunnelling.", "Tunnelling isn't calculated again for the mean values without four-phonon scattering and with one isotope of each element, but is held at 0.39 W/(m K).", "By the fitted force constants, the lowest optical mode at Γ is 37 cm⁻¹, moving the atoms mostly along b, with 48% of its kinetic energy on Ba, 37% on O (30% on O4) and 14% on Se (12% on Se2); and the lowest mode of the waves that double the cell, at q = (1/2, 0, 0), is 25 cm⁻¹, moving the atoms mostly along b, with 37% of its kinetic energy on Ba, 33% on Se (18% on Se2 and 15% on Se1) and 20% on O. Under 40 cm⁻¹ the fit can be off by tens of cm⁻¹, and can hide a weak instability. A mode can be low because its atoms are heavy, so these shares needn't show which atom is held most loosely.", "At 300 K its phonons are strongly damped. Heat then also shifts their frequencies, which is left out, and can change the value by a third or more.", "A separate calculation of its harmonic spectrum, by frozen waves, found no imaginary mode at its own wavevectors."]}, "run_times": {"this_property": ["Drawing of randomly displaced supercells: 3 s on 4 vCPUs (AMD EPYC).", "r²SCAN+U single point, 33 runs (spin-polarised): from 47 s (120 atoms, 2 k-points) to 23 min (200 atoms, 4 k-points) on 16 vCPUs (AMD EPYC), summing to 3.6 h.", "r²SCAN+U single point, with its SCF unconverged, 6 runs (spin-polarised): from 22 min (200 atoms, 1 k-point) to 52 min (200 atoms, 2 k-points) on 16 vCPUs (AMD EPYC), summing to 3.3 h.", "r²SCAN+U single point, 6 runs (spin-polarised): from 13 min (200 atoms, 1 k-point) to 1.8 h (200 atoms, 2 k-points) on 32 vCPUs, summing to 5.6 h.", "r²SCAN+U single point (160 atoms, 1 k-point, spin-polarised): 18 min on 16 vCPUs (AMD EPYC).", "PBEsol+U single point, 2 runs (40 atoms, 18 k-points, spin-polarised): 20 to 32 s each on 16 vCPUs (AMD EPYC).", "PBEsol+U search for the lowest filling of the orbitals (40 atoms, 6 k-points, spin-polarised, light settings): 15 min on 4 vCPUs (AMD EPYC).", "PBEsol+U relaxation, 2 runs (40 atoms, spin-polarised): 51 s (18 k-points, 9 steps) and 61 s (64 k-points, 2 steps) on 16 vCPUs (AMD EPYC).", "PBEsol+U single point with band energies, 2 runs (40 atoms, 64 k-points, spin-polarised): 64 s (bands at 15 k-points) and 82 s (bands at 57 k-points) on 16 vCPUs (AMD EPYC).", "PBEsol+U DFPT permittivity and Born charges with their ground state (40 atoms, 24 k-points, spin-polarised): 27 min on 16 vCPUs (AMD EPYC).", "phono3py and FourPhonon, phonon Boltzmann transport with three-phonon scattering and randomly sampled four-phonon processes, after a fit of force constants to given forces (40 atoms, 105 three-phonon q-points): 12 min on 16 vCPUs (AMD EPYC).", "Together these used 307 vCPU-hours."]}}